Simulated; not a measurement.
{"formula": "BaPtAs2", "space_group": "Cmcm", "property": "shifts of the vibrations at Γ with pressure", "method": {"name": "harmonic modes at Γ, from force constants by perturbation theory in r²SCAN, in cells with 2% less and more volume, with the shape and atoms relaxed", "program": "The DFT code, with our own scripts for the modes and their slopes", "known_error": "In our only test on a metal, Sb, the slope was nearly twice the measured one, while in 14 insulators without moments, half of 62 measured slopes, all under 10 cm⁻¹ per GPa, were met within 0.4."}, "notes": ["A Grüneisen parameter is −d ln ν/d ln V, and a slope is that times the frequency over the bulk modulus, both at zero pressure and 0 K.", "In our tests, two codes' Grüneisen parameters differed by up to 0.15 for lines above 170 cm⁻¹, and mostly by up to 0.4 for those from 90 to 150, and none under 90 was compared. For a line near 90 cm⁻¹ that pressure softens fast, they were −5.9 and −4.4.", "In our tests on 20 non-magnetic metals in r²SCAN, 1.5 times the k-points along each axis changed the highest line's Grüneisen parameter by 3% or less in 18, and by 10 and 14% in the other two.", "The k-points can move a metal's low modes far: in our tests a denser mesh raised one by half in one metal, and made a large imaginary one real in another.", "Wavevectors q are in the reciprocal axes of the conventional cell.", "The values leave out spin–orbit coupling."], "caution": "Some of these results are doubtful; see the notes after them.", "structure": {"cell": {"a": 4.708, "b": 17.192, "c": 4.647}, "sites": [["Ba", "4c", 0, 0.1049, 0.25], ["Pt", "4c", 0, 0.3114, 0.25], ["As", "4c", 0, 0.4612, 0.25], ["As", "4c", 0, 0.7495, 0.25]], "relaxed_in": "r²SCAN", "starting_structure": "a calculated one from the Materials Project"}, "values": {"highest_mode_slope_cm-1_per_GPa": 4.3, "highest_mode_gruneisen_parameter": 1.73, "least_gruneisen_parameter_of_modes_from_50_cm-1": 0.8, "modes": [{"frequency_cm-1": 50, "symmetry": "B3g", "allowed_in": "Raman", "gruneisen_parameter": 14.9, "slope_cm-1_per_GPa": 9.4, "kinetic_energy_and_motion": "As 56%, Ba 38%; stretches As–As"}, {"frequency_cm-1": 62, "symmetry": "B1g", "allowed_in": "Raman", "gruneisen_parameter": 0.8, "slope_cm-1_per_GPa": 0.6, "kinetic_energy_and_motion": "As 93%"}, {"frequency_cm-1": 67, "symmetry": "B3u", "allowed_in": "infrared", "gruneisen_parameter": 1.5, "slope_cm-1_per_GPa": 1.3, "kinetic_energy_and_motion": "Pt 38%, As 38%, Ba 25%"}, {"frequency_cm-1": 68, "symmetry": "B1u", "allowed_in": "infrared", "gruneisen_parameter": 1.6, "slope_cm-1_per_GPa": 1.4, "kinetic_energy_and_motion": "As 39%, Pt 35%, Ba 25%"}, {"frequency_cm-1": 85, "symmetry": "B1g", "allowed_in": "Raman", "gruneisen_parameter": 2.0, "slope_cm-1_per_GPa": 2.1, "kinetic_energy_and_motion": "Pt 58%, Ba 41%"}, {"frequency_cm-1": 92, "symmetry": "B3g", "allowed_in": "Raman", "gruneisen_parameter": 4.1, "slope_cm-1_per_GPa": 4.7, "kinetic_energy_and_motion": "Ba 59%, As 30%"}, {"frequency_cm-1": 96, "symmetry": "Ag", "allowed_in": "Raman", "gruneisen_parameter": 1.8, "slope_cm-1_per_GPa": 2.1, "kinetic_energy_and_motion": "Pt 79%"}, {"frequency_cm-1": 99, "symmetry": "B3g", "allowed_in": "Raman", "gruneisen_parameter": 2.5, "slope_cm-1_per_GPa": 3.2, "kinetic_energy_and_motion": "Pt 74%, As 23%"}, {"frequency_cm-1": 99, "symmetry": "B1u", "allowed_in": "infrared", "gruneisen_parameter": 1.7, "slope_cm-1_per_GPa": 2.2, "kinetic_energy_and_motion": "As 53%, Ba 46%"}, {"frequency_cm-1": 100, "symmetry": "B1g", "allowed_in": "Raman", "gruneisen_parameter": 1.6, "slope_cm-1_per_GPa": 2.0, "kinetic_energy_and_motion": "Ba 53%, Pt 34%"}, {"frequency_cm-1": 103, "symmetry": "B2u", "allowed_in": "infrared", "gruneisen_parameter": 2.2, "slope_cm-1_per_GPa": 2.9, "kinetic_energy_and_motion": "Ba 59%, Pt 40%"}, {"frequency_cm-1": 111, "symmetry": "Ag", "allowed_in": "Raman", "gruneisen_parameter": 1.9, "slope_cm-1_per_GPa": 2.7, "kinetic_energy_and_motion": "Ba 81%, Pt 17%"}, {"frequency_cm-1": 131, "symmetry": "B3u", "allowed_in": "infrared", "gruneisen_parameter": 2.0, "slope_cm-1_per_GPa": 3.3, "kinetic_energy_and_motion": "As 53%, Ba 47%"}, {"frequency_cm-1": 143, "symmetry": "B2u", "allowed_in": "infrared", "gruneisen_parameter": 3.5, "slope_cm-1_per_GPa": 6.3, "kinetic_energy_and_motion": "As 81%; stretches Pt–As"}, {"frequency_cm-1": 151, "symmetry": "Ag", "allowed_in": "Raman", "gruneisen_parameter": 0.9, "slope_cm-1_per_GPa": 1.7, "kinetic_energy_and_motion": "As 100%"}, {"frequency_cm-1": 159, "symmetry": "B3u", "allowed_in": "infrared", "gruneisen_parameter": 2.4, "slope_cm-1_per_GPa": 4.7, "kinetic_energy_and_motion": "As 78%, Pt 21%; stretches Pt–As"}, {"frequency_cm-1": 168, "symmetry": "Ag", "allowed_in": "Raman", "gruneisen_parameter": 3.5, "slope_cm-1_per_GPa": 7.5, "kinetic_energy_and_motion": "As 93%; stretches Pt–As"}, {"frequency_cm-1": 175, "symmetry": "B1g", "allowed_in": "Raman", "gruneisen_parameter": 2.2, "slope_cm-1_per_GPa": 4.9, "kinetic_energy_and_motion": "As 94%; stretches Pt–As"}, {"frequency_cm-1": 186, "symmetry": "B1u", "allowed_in": "infrared", "gruneisen_parameter": 1.65, "slope_cm-1_per_GPa": 3.9, "kinetic_energy_and_motion": "As 76%, Pt 24%; stretches Pt–As"}, {"frequency_cm-1": 195, "symmetry": "B2u", "allowed_in": "infrared", "gruneisen_parameter": 1.03, "slope_cm-1_per_GPa": 2.5, "kinetic_energy_and_motion": "As 87%; stretches Pt–As"}, {"frequency_cm-1": 196, "symmetry": "B3g", "allowed_in": "Raman", "gruneisen_parameter": 1.73, "slope_cm-1_per_GPa": 4.3, "kinetic_energy_and_motion": "As 91%; stretches Pt–As"}], "bulk_modulus_GPa": 79, "percent_change_of_axes_for_1_percent_of_volume": {"a": 0.35, "b": 0.35, "c": 0.3}}, "ground_state": {"method": "r²SCAN", "program": "dft", "energy_above_hull_meV_per_atom": 27, "magnetic_order": "none"}, "notes_on_the_results": {"notes": ["If it's really a metal, free electrons largely hide the infrared lines.", "Its harmonic spectrum, by frozen waves, leaves it unsettled whether any mode is imaginary. The lowest came out at 6i cm⁻¹ at q = (0, 1/2, 0)."]}, "run_times": {"this_property": ["r²SCAN relaxation in a fixed cell, 6 runs (8 atoms, 512 k-points): from 10 s (1 step) to 19 s (4 steps) on 16 vCPUs (AMD EPYC), summing to 94 s.", "r²SCAN DFPT Γ-point phonons with their ground state, 3 runs (8 atoms, 512 k-points): 15 min each on 16 vCPUs (AMD EPYC), summing to 44 min.", "Together these used 12 vCPU-hours."]}}